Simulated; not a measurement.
{"formula": "Rb3PdH5", "space_group": "P4/mbm", "property": "point defect", "of": {"defect": "Pd vacancy"}, "method": {"name": "r²SCAN supercell at one k-point, searched from several starting structures in PBEsol, corrected for its size, and set against HSE06's band edges", "program": "VASP 6.6.1, with our DFT code for the band edges and the permittivity, and pydefect 0.10.1 for the correction"}, "notes": ["Charges from +4 to −2 were calculated, in a supercell of 54 atoms whose images lie 9.8 Å apart. There, at one mean-value k-point, away from Γ, VASP relaxed 30 defect structures with PBEsol, and then, with r²SCAN, the best at each charge that the defect held. A relaxation stops, often at its first step in the second functional, once it is predicted to gain under 4 meV more in the first or 8 meV in the second, and that gain is counted. One that runs out of steps may have up to 50 meV left. The size correction (after Kumagai and Oba) uses a static permittivity of 7.9 to 8.9 by axis.", "The remaining notes are on the crystal's structure and ground state.", "The gap in r²SCAN is typically 20 to 30% too narrow, by our tests."], "caution": "Some of these results are doubtful; see the notes after them.", "structure": {"cell": {"a": 7.727, "c": 6.024}, "sites": [["Rb", "2a", 0, 0, 0], ["Rb", "4h", 0.1841, 0.6841, 0.5], ["Pd", "2d", 0, 0.5, 0], ["H", "2b", 0, 0, 0.5], ["H", "8k", 0.3922, 0.8922, 0.1911]], "relaxed_in": "r²SCAN", "starting_structure": "a measured one, of the deuterated compound, from the Crystallography Open Database"}, "values": {"host_band_gap_eV": 3.8, "stable_charges": [2, 1, 0, -2], "transition_levels": [{"charges": "+2/+1", "above_valence_band_eV": 1.88, "below_conduction_band_eV": 1.92}, {"charges": "+1/0", "above_valence_band_eV": 1.93, "below_conduction_band_eV": 1.87}, {"charges": "0/-2", "above_valence_band_eV": 3.35, "below_conduction_band_eV": 0.45}], "formation_energy_with_fermi_level_at_valence_band_top_eV": {"+2": -2.01, "+1": -0.13, "0": 1.81, "-2": 8.52}, "formation_energy_with_fermi_level_in_mid_gap_eV": 1.77, "growth_for_these_energies": {"chemical_potentials_from_elements_at_0_K_eV": {"Pd": -0.42}, "in_equilibrium_with": ["solid RbH from the Materials Project", "solid Rb₂PdH₂ (structure by analogy)"]}, "unpaired_electrons": {"+2": 0, "+1": 1, "0": 0, "-2": 0}, "capture_of_a_carrier": {"charge_before": 2, "captures": "electron", "zero_phonon_line_eV": 1.92, "relaxation_energy_eV": 1.0, "mean_phonon_energy_meV": null, "huang_rhys_factor": null, "classical_barrier_to_nonradiative_capture_eV": null, "emission_peak_if_radiative_eV": 0.92, "emission_width_at_300_K_eV": 0.66}}, "ground_state": {"method": "r²SCAN", "program": "our DFT code", "energy_above_hull_meV_per_atom": 0, "magnetic_order": "none"}, "notes_on_the_results": {"notes": ["Aligned by the mean electrostatic potential, HSE06's valence-band top lies 0.47 eV below r²SCAN's, and its conduction-band bottom 0.28 eV above r²SCAN's, whose gap is 3.05 eV with the supercell's settings. Unless it is said below, a deep level stays put while those edges move, so its depth changes by that edge's shift.", "The level (0/−2) takes more than one electron at once (negative U), and there the charge −1 lies 1.47 eV higher.", "At a charge of −2, its 4 nearest H (at first 1.65 Å away) move about 0.55 Å outwards. At a charge of 0, one H atom nearby moves 2.3 Å, into the empty site, and then has 1 H at 0.83 Å. At a charge of +1, with one unpaired electron and 46% of the atoms' spin on one Pd and two Rb, one H atom nearby moves 3.5 Å, into the empty site, and then has 1 H at 0.77 Å, while 3 other H atoms move 2.4 to 2.9 Å. At a charge of +2, one H atom nearby moves 2.5 Å away from the site, and then has 1 H at 0.83 Å, while 2 other H atoms move 1.5 to 1.8 Å, and 4 atoms have between them formed 2 H–H bonds of 0.76 to 0.83 Å.", "By these energies the crystal can't form from H₂ at 1000 K and 1 bar (−0.71 eV for H), so the growth that needs the least of that gas is taken, whether or not it is the best.", "At a charge of +2 the defect can capture an electron from the conduction-band bottom, which frees 1.92 eV. The atoms then rearrange, by 6.5 amu^½ Å in mass-weighted distance, and give 1.00 eV to phonons, so the emission peaks at 0.92 eV. Of that relaxation, 0.57 eV is the correction for the cell's size, mostly for the ions' polarisation beyond it. The motion and its forces are only those within the cell. An atom moves by 1.5 Å or more, so that distance is too long if a like site lies nearer. By the forces that set off that motion, the phonons' mean energy is 67 meV, and so the Huang–Rhys factor is 15. That makes the band 0.61 eV wide at half its height in the cold, and 0.66 eV at 300 K. The two states' parabolas cross 0.21 eV up, which is the classical barrier to capture without light. Any error in HSE06's gap passes into these energies. One pair of parabolas doesn't describe so long a move, so the phonons' energy, the Huang–Rhys factor and the barrier can't be trusted. The electron is taken from its band's edge, though by this method it first traps itself in this crystal, by 0.57 eV, which would lower the zero-phonon line by as much. In our tests in GaN, this method's emission peaks were 0.15 to 0.9 eV too low.", "At a charge of +2 and −2 at least one starting structure didn't settle, or rearranged the whole cell, and is left out. At a charge of 0 or above, the vacancy's holes can bond the anions around it in many ways. So further starting structures brought those anions together, or moved one towards the empty site. The most promising new structures, if any, were also relaxed in r²SCAN, and count where it finds them clearly lower. A still lower one isn't ruled out.", "With the Fermi level at the valence-band top, the formation energy is 0.71 eV at a charge of +4, −1.00 eV at +3 and 6.63 eV at −1. By these runs those charges are never stable, and in a larger cell the defect may not keep +4 and +3.", "With the Fermi level less than 1.00 eV above the valence-band top its energy is below zero, so it would form until it had pushed the Fermi level back.", "By this method, the last electron at a charge of −2 is bound hardly more deeply, if at all, than one that traps itself in the perfect crystal, which gains 0.57 eV with its self-interaction avoided. So it may belong or pass to the host, and that charge may not be stable. The charge +1 is stable by only 0.03 eV, which is within this method's error, so it may not be stable at all. Only the nearest neighbours are listed, so longer bonds may be left out. In such a compound of Pd, HSE06's gap may be too wide as well as too narrow, and the levels' depths err with it. The edges' error also passes into the formation energies of charged states, and of those with a shallow or localised carrier."], "on_the_method": {"known_error": "This sort of defect wasn't checked systematically, but donors' levels deeper than 0.1 eV were 0.4 eV from measured ones on average, and anion vacancies' 0.6 eV; formation energies were 0.5 eV off for Schottky and Frenkel pairs, nearly all in halides, and a like calculation of neutral oxygen vacancies was 0.8 eV off."}}, "run_times": {"this_property": ["Our DFT code, r²SCAN single point (18 atoms, 36 k-points): 14 s on 4 vCPUs (Intel Xeon).", "Our DFT code, HSE06 single point with band energies (18 atoms, 3×3×3 k-mesh, bands at 2 k-points): 23 s on 16 vCPUs (AMD EPYC).", "Our DFT code, r²SCAN single point with band energies (18 atoms, 54 k-points, bands at 4 k-points): 17 s on 4 vCPUs (Intel Xeon).", "Our DFT code, r²SCAN DFPT Γ-point phonons, permittivity and Born charges with their ground state (18 atoms, 36 k-points, further k-points of its own for the field's response): 17 s on 16 vCPUs (AMD EPYC).", "pydefect, finite-size charge corrections, 33 runs: 2 to 3 s each on 4 vCPUs, summing to 78 s.", "Its runs, timed or not, include those on the perfect crystal, and any on an element, but not those behind its hull of competing phases."]}}